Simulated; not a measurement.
{"formula": "C22H26CuF6N6O2Si", "space_group": "P-1", "property": "refractive index and optical absorption", "method": {"name": "r²SCAN+rVV10 by independent particles, moved to HSE06's gap, without excitons, local fields, phonons or spin–orbit coupling", "program": "dft", "known_error": "We have no test on magnets, and in our tests on 54 other crystals with direct gaps over 1.2 eV, it missed the refractive index measured below the gap by 3% on average."}, "notes": ["In a magnet one shift for all transitions is crude, and those within an ion's own shell, which colour many such crystals, are missing. Local fields, which are strong in a molecule or a molecular ion, would lower the index most along its bonds, and can halve the birefringence, though they hardly changed a carbonate's.", "The onsets share the error of HSE06's gap. In our tests on nine magnetic oxides of copper, HSE06's gap was always wider than the measured one, by 1.4 eV on average.", "Coordinates of k are in the reciprocal axes of the conventional cell.", "The remaining notes are on the crystal's structure and ground state.", "Without a U, the gap in r²SCAN+rVV10 of a compound with moments on an open d shell can be several times too narrow.", "r²SCAN+rVV10 can choose the wrong magnetic order, or give one to a crystal that really has none."], "caution": "Some of these results are doubtful; see the notes after them.", "values": {"refractive_index_at_long_wavelengths": 1.72, "electronic_permittivity": 2.95, "refractive_index_at_589_nm": 1.76, "refractive_index_at_589_nm_by_polarisation": {"at 42° from a": 1.52, "at 54° from a": 1.8, "at 33° from c": 1.92}, "birefringence_at_long_wavelengths": 0.351, "birefringence_at_589_nm": 0.4, "abbe_number": 23, "onset_of_direct_absorption_at_1_per_μm_eV": 4.37, "onset_above_band_gap_eV": 1.01, "onset_of_direct_absorption_at_10_per_μm_eV": 4.57, "direct_absorption_at_589_nm_per_μm": 0, "efficiency_of_an_ideal_solar_cell_0.5_μm_thick_by_direct_absorption_percent": 0.3}, "structure": {"cell": {"a": 7.884, "b": 8.312, "c": 9.763, "alpha": 112.2, "beta": 90.78, "gamma": 100.58}, "sites": [["N", "2i", 0.1255, 0.0559, 0.8413], ["N", "2i", 0.2063, 0.908, 0.0335], ["N", "2i", 0.2421, 0.7994, 0.7785], ["H", "2i", -0.0004, 0.4581, 0.1584], ["H", "2i", 0.0372, 0.4783, 0.3447], ["H", "2i", 0.0604, 0.3007, 0.9018], ["H", "2i", 0.1612, 0.3473, 0.6742], ["H", "2i", 0.2045, 0.5707, 0.2596], ["H", "2i", 0.2002, 0.0169, 0.2598], ["H", "2i", 0.25, 0.3024, 0.2466], ["H", "2i", 0.2754, 0.1093, 0.4841], ["H", "2i", 0.2873, 0.7044, 0.694], ["H", "2i", 0.3024, 0.8364, 0.5314], ["H", "2i", 0.4118, 0.852, 0.3113], ["H", "2i", 0.4478, 0.6185, 0.8397], ["H", "2i", 0.47, 0.3576, 0.9031], ["Cu", "1a", 0, 0, 0], ["Si", "1h", 0.5, 0.5, 0.5], ["C", "2i", 0.0962, 0.4599, 0.2405], ["C", "2i", 0.1141, 0.2022, 0.8157], ["C", "2i", 0.1666, 0.2264, 0.69], ["C", "2i", 0.2003, 0.933, 0.7437], ["C", "2i", 0.2304, 0.0906, 0.5824], ["C", "2i", 0.246, 0.9418, 0.6076], ["C", "2i", 0.2585, 0.9266, 0.1714], ["C", "2i", 0.2794, 0.8051, 0.9179], ["C", "2i", 0.3747, 0.8357, 0.1992], ["C", "2i", 0.3946, 0.7027, 0.9364], ["C", "2i", 0.4405, 0.7181, 0.0781], ["O", "2i", 0.1514, 0.2951, 0.1816], ["F", "2i", 0.2933, 0.5138, 0.5436], ["F", "2i", 0.4255, 0.2963, 0.3618], ["F", "2i", 0.4784, 0.5964, 0.3787]], "relaxed_in": "r²SCAN+rVV10", "starting_structure": "a measured one from the Crystallography Open Database"}, "ground_state": {"method": "r²SCAN+rVV10", "program": "dft", "energy_above_hull_meV_per_atom": 207, "magnetic_order": "ferromagnetic", "kind_of_order_is_decided_in_this_method": false}, "notes_on_the_results": {"notes": ["Every transition is moved up by 1.42 eV, which makes the least direct gap 3.38 eV, as in HSE06. The band gap in HSE06 is 3.36 eV, and without phonons nothing is absorbed between the two.", "The transition across r²SCAN+rVV10's least direct gap, at the zone-boundary point k = (0.5, −0.5, 0.5), is weak: its Kane energy 2|p|²/m is 0.01 eV, as a mean over polarisations. The first transition at that point whose mean Kane energy is 1 eV or more lies 1.26 eV higher.", "Direct absorption that is under 1 per μm, but can still matter in a thick piece, begins at the least direct gap of 3.38 eV.", "Some polarisation reaches 1 per μm at 3.43 eV, but from 3.50 to 4.33 eV none does, and only at 4.76 eV do they all. The first polarisation lies at 39° from b and the last at 48° from a, 87° apart. In between, the strongest absorption falls back to 0.00 per μm, at 3.90 eV.", "Up to 10 eV, the mean ε₂, smoothed by 0.1 eV, has peaks of 3.4 at 4.9 eV, 2.4 at 6.0 eV, 2.8 at 6.7 eV and 1.6 at 7.8 eV.", "A weaker band lies below the main absorption, and the onset at 1 per μm may be either's.", "The remaining notes are on the crystal's structure and ground state.", "The magnetic order is undecided, since the lowest states are too close to rank with confidence. The spins lie 7.9 Å or more apart and hardly couple, so they would be paramagnetic at all but the lowest temperatures."]}, "run_times": {"this_property": ["HSE06 single point with band energies (64 atoms, 18 k-points, bands at 6 k-points, spin-polarised): 54 s on 32 vCPUs (AMD EPYC).", "r²SCAN+rVV10 single point with independent-particle optics (64 atoms, 80 k-points, 257 bands, k·p interpolation between the k-points, spin-polarised): 3.3 min on 16 vCPUs (AMD EPYC).", "r²SCAN+rVV10 single point with independent-particle optics (64 atoms, 80 k-points, 1 k-point for the optics, 81 empty bands, spin-polarised): 96 s on 16 vCPUs (AMD EPYC).", "Together these used 1.8 vCPU-hours."]}}